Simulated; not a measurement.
{"formula": "K3ZnB5O10", "space_group": "P2_1/c", "property": "orbital make-up of the electronic states", "method": {"name": "r²SCAN, with Löwdin's projections of the states", "program": "our DFT code", "known_error": "In our tests on 61 crystals, our DFT code and VASP agreed within 0.05 eV on a centre and 1 point on a share nine times in ten, but another choice of orbitals often changes a share by 10 to 60% of itself, and typically moves a centre by 0.1 eV, or by 0.3 for an early metal's d and 0.7 for a metal's p."}, "notes": ["Our DFT code projects the states on free atoms' orbitals, made orthogonal by Löwdin's method, and our own script averages over energy, so counts and shares are approximate.", "A shell's centre is the mean energy of the middle 80% of its filled states, over all its element's atoms, and its marks are the means around their 10% and 90% points. Its count includes its share of the bonds, so a formally empty shell has one too.", "What a shell has below the lowest energy that is counted, as in the 2s bands of N, O and F, is left out, so its count can be short.", "In our tests against measurement (in arXiv:1505.05245 and arXiv:2007.11150), r²SCAN put the d states of Zn and Cd 1.6 to 3.2 eV too high.", "Energies are from the valence-band top, and states are counted down to −12 eV, or −17 for K 3p and Zn 3d. A shell may have gaps between its marks, so its centre is a mean and needn't be a level. Weight in a distant band can pull a mark far out, and the centre too.", "The shares of the highest filled and the lowest empty state are means over any states that are degenerate with them. Those within 0.3 eV can differ, since a flatter band nearby can outweigh that state.", "The remaining notes are on the crystal's structure and ground state.", "The gap in r²SCAN is typically 20 to 30% too narrow, by our tests."], "caution": "Some of these results are doubtful; see the notes after them.", "values": {"filled_shells": {"K 3p": {"electrons_per_atom": 6.0, "centre_eV": -11.26, "lower_mark_eV": -11.5, "upper_mark_eV": -10.9}, "Zn 3d": {"electrons_per_atom": 9.9, "centre_eV": -3.66, "lower_mark_eV": -4.8, "upper_mark_eV": -1.6}, "B 2p": {"electrons_per_atom": 1.1, "centre_eV": -4.74, "lower_mark_eV": -7.2, "upper_mark_eV": -2.0}, "O 2p": {"electrons_per_atom": 5.0, "centre_eV": -2.74, "lower_mark_eV": -6.9, "upper_mark_eV": -0.5}}, "shares_within_0.3_eV_of_the_valence_band_top_percent": {"O 2p": 89, "Zn 3d": 8, "B 2p": 1, "the rest": 3}, "shares_within_0.3_eV_of_the_conduction_band_bottom_percent": {"O 2p": 2, "B 2p": 2, "the rest": 96}, "shares_of_the_highest_filled_state_percent": {"O 2p": 88, "Zn 3d": 9, "B 2p": 1, "the rest": 3}, "shares_of_the_lowest_empty_state_percent": {"B 2p": 1, "O 2p": 1, "the rest": 98}}, "structure": {"cell": {"a": 7.688, "b": 19.146, "c": 8.062, "beta": 121.58}, "sites": [["K", "4e", 0.1581, 0.0789, 0.0123], ["K", "4e", 0.1775, 0.0625, 0.4647], ["K", "4e", 0.2643, 0.7455, 0.2234], ["Zn", "4e", 0.3283, 0.6064, 0.0041], ["B", "4e", 0.0743, 0.1973, 0.694], ["B", "4e", 0.325, 0.5767, 0.6602], ["B", "4e", 0.326, 0.5783, 0.3542], ["B", "4e", 0.3396, 0.2114, 0.3268], ["B", "4e", 0.4421, 0.1607, 0.8723], ["O", "4e", 0.1223, 0.6807, 0.8912], ["O", "4e", 0.1312, 0.2313, 0.222], ["O", "4e", 0.2226, 0.1468, 0.7565], ["O", "4e", 0.2468, 0.5527, 0.467], ["O", "4e", 0.2517, 0.5551, 0.172], ["O", "4e", 0.2588, 0.548, 0.7697], ["O", "4e", 0.3915, 0.1438, 0.3532], ["O", "4e", 0.4615, 0.6308, 0.7271], ["O", "4e", 0.4744, 0.6286, 0.4352], ["O", "4e", 0.4815, 0.2358, 0.8967]], "relaxed_in": "r²SCAN", "starting_structure": "a calculated one from the Materials Project"}, "ground_state": {"method": "r²SCAN", "program": "our DFT code", "energy_above_hull_meV_per_atom": 3, "magnetic_order": "none"}, "notes_on_the_results": {"notes": ["The highest energy at which K 3p holds most of the states is −10.85 eV, and the next band begins 2.30 eV above that.", "The rest of the states lies in shells that aren't named, such as most elements' outer s, or in no orbital, as between the atoms. At the conduction-band bottom it is so large that the named shells are a poor description. Most metals' empty p shells aren't projected on, so their neighbours' counts and shares take in part of that weight."]}, "run_times": {"this_property": ["Our DFT code, r²SCAN single point with density of states (76 atoms, 48 k-points, 192-point k-mesh for the density of states): 5.7 min on 16 vCPUs (AMD EPYC)."]}}